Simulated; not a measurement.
{"formula": "MgZr5Al3", "space_group": "P6_3/mcm", "property": "Bader charges", "method": {"name": "r²SCAN, with Bader's analysis of the density", "program": "our DFT code", "known_error": "In our tests on over 100 crystals, our DFT code's and VASP's mean charges of an element differed by 0.01 e in the median, and by about 0.3 e at most, in perchlorates, where our DFT code's match a calculation with all the electrons."}, "notes": ["Sites are numbered by element in the order of the structure's list, and are given only where an element's atoms differ by 0.05 e or more.", "A Bader charge is not an oxidation state: in a salt it's usually smaller, and in an alloy it also counts how the atoms share the space.", "Our own script averages the atoms' charges, and gives any maximum of the density on a bond between two like atoms of a non-metal or metalloid to those atoms.", "Electrons between the atoms, as in an electride, count as an atom's unless the density has a maximum there."], "caution": "Some of these results are doubtful; see the notes after them.", "structure": {"cell": {"a": 8.473, "c": 5.863}, "sites": [["Mg", "2b", 0, 0, 0], ["Zr", "4d", "1/3", "2/3", 0], ["Zr", "6g", 0.3179, 0, 0.25], ["Al", "6g", 0.6501, 0, 0.25]], "relaxed_in": "r²SCAN", "starting_structure": "a calculated one from the Alexandria database"}, "values": {"mean_charges_e": {"Mg": null, "Zr": 0.69, "Al": -1.54}, "charges_of_unlike_sites_e": {"Zr1": 0.72, "Zr2": 0.66}, "mean_basin_volumes_Å3": {"Mg": 7.3, "Zr": 19.0, "Al": 26.1}, "electrons_outside_the_atoms_per_formula_unit": null}, "ground_state": {"method": "r²SCAN", "program": "our DFT code", "energy_above_hull_meV_per_atom": 16, "magnetic_order": "none"}, "notes_on_the_results": {"notes": ["The density has maxima away from the nuclei, whose 0.18 electrons per formula unit belong to no atom.", "Some are so faint that a small change of the density could remove them. Mg has +1.37 e with them and about +1.19 without, so its charge is not settled."]}, "run_times": {"this_property": ["Our DFT code, r²SCAN single point with Bader charges (18 atoms, 324 k-points): 15 s on 16 vCPUs (AMD EPYC)."]}}